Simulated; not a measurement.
{"formula": "SrV(PO4)2", "space_group": "P-1", "property": "effective masses", "method": {"name": "r²SCAN+U without spin–orbit coupling or phonons, as the bare bands' conductivity masses, averaged over each edge's carriers at 300 K", "program": "The DFT code and BoltzTraP2 26.3.1"}, "notes": ["A carrier's mass is the harmonic mean over directions.", "The distance to the next band is the least at one k-point, among the states within 0.1 eV of the edge.", "A density-of-states mass is that of one band with both spins which would hold as many carriers.", "The moments are held in their order, which a real crystal may have lost at 300 K. Another order, even of nearly the same energy, can halve or double a heavy mass.", "Values are capped at 50 mₑ. A heavier mass is only rough, and the interpolation's noise can make it far too light.", "These masses can depend strongly on the U, and with the same U two codes differed by a quarter in one of our tests. Real carriers in such a crystal may hop as small polarons, which are left out.", "Coordinates of k are in the reciprocal axes of the conventional cell.", "The remaining notes are on the crystal's structure and ground state.", "r²SCAN+U can choose the wrong magnetic order, or give one to a crystal that really has none.", "A U can give moments to a compound with one d electron that really has none, as it does the metal SrVO₃, and VO₂, whose ions really pair."], "caution": "Some of these results are doubtful; see the notes after them.", "values": {"electron_mass_mₑ": 45, "electron_masses_by_direction_mₑ": {"at 3° from [110]": 21, "at 12° from [011]": "over 50", "at 27° from [1−10]": "over 50"}, "electron_density_of_states_mass_mₑ": 17, "effective_density_of_conduction_states_at_300_K_per_cm3": 1.7e+21, "conduction_bottom_at": "zone-boundary point k = (0, 0.5, −0.5)", "distance_to_the_next_conduction_band_of_its_spin_eV": 0.0, "distance_to_the_conduction_bottom_of_the_other_spin_eV": 0.78, "hole_mass_mₑ": 7.3, "hole_masses_by_direction_mₑ": {"at 4° from [110]": 3.7, "at 21° from [1−10]": 10, "at 18° from the normal to the ab plane": 23}, "hole_density_of_states_mass_mₑ": 4.2, "effective_density_of_valence_states_at_300_K_per_cm3": 2.2e+20, "valence_top_at": "zone-boundary point k = (0.5, 0, −0.5)", "distance_to_the_next_valence_band_of_its_spin_eV": 0.11, "distance_to_the_valence_top_of_the_other_spin_eV": 0.43}, "structure": {"cell": {"a": 5.882, "b": 6.974, "c": 8.827, "alpha": 108.66, "beta": 102.37, "gamma": 100.44}, "sites": [["Sr", "2i", 0.2452, 0.2238, 0.4435], ["V", "2i", 0.1997, 0.811, 0.0435], ["P", "2i", 0.1022, 0.5848, 0.2787], ["P", "2i", 0.3471, 0.0226, 0.7993], ["O", "2i", 0.0572, 0.4039, 0.1043], ["O", "2i", 0.1147, 0.4444, 0.6612], ["O", "2i", 0.1387, 0.7926, 0.2355], ["O", "2i", 0.157, 0.9436, 0.8804], ["O", "2i", 0.2183, 0.0104, 0.63], ["O", "2i", 0.3347, 0.5867, 0.3919], ["O", "2i", 0.4473, 0.0881, 0.1967], ["O", "2i", 0.4905, 0.749, 0.074]], "relaxed_in": "r²SCAN+U (U = 1 eV on V)", "starting_structure": "a calculated one from the Materials Project"}, "ground_state": {"method": "r²SCAN+U", "program": "dft", "energy_above_hull_meV_per_atom": 116, "magnetic_order": "ferromagnetic", "kind_of_order_is_decided_in_this_method": false}, "notes_on_the_results": {"notes": ["Electrons, whose edge lies at the zone-boundary point k = (0, 0.5, −0.5): 20.7 mₑ at 3° from [110], 76 at 12° from [011] and 180 at 27° from [1−10], with a harmonic mean of 44.7. Their density-of-states mass, that of one band with both spins which would hold as many carriers as all their valleys do, is 16.6 mₑ. At the edge's own wavevector, the next band of its spin lies 0.12 eV higher. Among the states within 0.1 eV of the edge, that vertical distance falls to zero. The other spin's edge lies about 0.78 eV higher.", "HSE06 puts the conduction bottom near k = (0, 0.33, −0.33), so the electrons' masses may differ from these.", "The gap of these bands, 1.59 eV, is well under HSE06's, 3.23, but HSE06 can overstate the gaps of such compounds, so either may be the nearer.", "The remaining notes are on the crystal's structure and ground state.", "The crystal lies 116 meV per atom above another structure of this formula, one from OQMD in space group C2/m.", "The magnetic order is undecided, since the lowest states are too close to rank with confidence.", "The gap depends on the order: in r²SCAN+U and on the same k-points, another state, with opposed spins and no net moment, has a gap that is 0.11 eV wider."], "on_the_method": {"known_error": "We have no test on magnets or on bands as narrow as its electrons' and holes', whose masses depend strongly on the functional and the U, and whose real carriers often hop as small polarons."}}, "run_times": {"this_property": ["r²SCAN+U single point with band energies, 5 runs (24 atoms, 144 k-points, spin-polarised): from 29 s (bands at 1 k-point) to 89 s (bands at 320 k-points) on 16 vCPUs (AMD EPYC), summing to 5.0 min.", "BoltzTraP2, band interpolation and Boltzmann transport (24 atoms, 10 bands, 364 irreducible k-points): 5 s on 4 vCPUs (AMD EPYC).", "Together these used 80 vCPU-minutes."]}}